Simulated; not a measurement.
{"formula": "Cu3ZnF7", "space_group": "R3m", "property": "band gap", "method": {"name": "HSE06, without phonons or spin–orbit coupling", "program": "dft", "known_error": "In our tests on 44 magnetic insulators of 3d metals, HSE06 missed the measured gap, mostly an edge of absorption, by 0.7 eV on average, and was usually too wide."}, "notes": ["The least direct gap is taken within one spin.", "HSE06's band edges were sought on its k-mesh, at points where the ground state's bands lie at or near their edges, and where its own levels pointed to a narrower gap. So a place that symmetry doesn't fix is usually taken from those bands, and is only rough.", "Coordinates of k are in the reciprocal axes of the conventional cell.", "The remaining notes are on the crystal's structure and ground state.", "Without a U, r²SCAN can turn an insulating oxide or halide with moments into a metal.", "r²SCAN can give a metal moments that are too large, or that the real one lacks, and can choose the wrong order."], "values": {"band_gap_eV": 0.36, "gap_type": "indirect", "valence_top_at": "near k = (0, 0, 0.82)", "conduction_bottom_at": "zone-boundary point k = (0, 1, 0.5)", "least_direct_gap_eV": 0.49, "least_direct_gap_at": "zone-boundary point k = (0.5, 0.5, 0)", "sizes_of_the_largest_moments_within_atomic_spheres_μB": {"Cu": 0.58}}, "structure": {"cell": {"a": 8.614, "c": 7.14}, "sites": [["Cu", "9b", 0.1251, 0.8749, 0], ["Zn", "3a", 0, 0, 0.5758], ["F", "3a", 0, 0, 0.8604], ["F", "9b", 0.2101, 0.7899, 0.2014], ["F", "9b", 0.2074, 0.7926, 0.7873]], "relaxed_in": "r²SCAN", "starting_structure": "a calculated one from the Alexandria database"}, "ground_state": {"method": "r²SCAN", "program": "dft", "energy_above_hull_meV_per_atom": 159, "band_gap_eV": 0.0, "magnetic_order": "ferromagnetic"}, "notes_on_the_results": {"notes": ["Both edges belong to the minority spin."]}, "run_times": {"this_property": ["HSE06 single point with band energies, 3 runs (11 atoms, 100 k-points, spin-polarised): from 73 s to 91 s (both of those: bands at 4 k-points) on 16 vCPUs (AMD EPYC), summing to 4.0 min.", "PBEsol+U single point, 2 runs (11 atoms, 3×3×3 k-mesh, spin-polarised): 6 to 7 s each on 4 vCPUs (AMD EPYC).", "PBEsol+U search for the lowest filling of the orbitals (11 atoms, 3×3×3 k-mesh, spin-polarised, light settings): 10 s on 4 vCPUs (AMD EPYC).", "Together these used 66 vCPU-minutes."]}}